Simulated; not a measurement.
{"formula": "Ca2Sn3O8", "space_group": "P6_3mc", "property": "a calculation that gave no result", "of": {"calculation": "a switching path"}, "method": {"name": "a switching path, for the crystal as relaxed in r²SCAN", "program": "The DFT code for the ground state"}, "notes": ["The remaining notes are on the crystal's structure and ground state.", "The gap in r²SCAN is typically 20 to 30% too narrow, by our tests."], "caution": "The crystal's structure or ground state is in some doubt; see the notes after the results.", "structure": {"cell": {"a": 6.391, "c": 10.432}, "sites": [["Ca", "2b", "1/3", "2/3", 0], ["Ca", "2b", "1/3", "2/3", 0.3845], ["Sn", "6c", 0.1643, 0.8357, 0.6693], ["O", "2a", 0, 0, 0.065], ["O", "2b", "1/3", "2/3", 0.7772], ["O", "6c", 0.161, 0.839, 0.2626], ["O", "6c", 0.4765, 0.5235, 0.5597]], "relaxed_in": "r²SCAN", "starting_structure": "a calculated one from the Alexandria database"}, "ground_state": {"method": "r²SCAN", "program": "dft", "energy_above_hull_meV_per_atom": 81, "magnetic_order": "none"}, "notes_on_the_results": {"notes": ["The polarisation would be the change from a reference, a non-polar structure halfway to the reversed crystal, and each near one that DFT was given couldn't be relaxed, or changed too far as it relaxed. The search went on to far references, which take a large shear, or a shift of over 1.2 Å for some atom or 0.56 Å as a root mean square. Their paths' values are printed only for comparison, since a real crystal may well not switch by so long a route. A far one, in space group C2/c, lies 145 meV per atom above the crystal. Its unrelaxed path's barrier is 291 meV per atom, and it carries 15.8 μC/cm². Of two far references that were found, DFT was given only the one that a learned potential, PET-OMat, chose after relaxing each itself. No value here is the potential's.", "The remaining notes are on the crystal's structure and ground state.", "Another structure of this formula, one from the Materials Project in space group C2/m, lies 65 meV per atom below the crystal."]}, "run_times": {"this_calculation": ["r²SCAN relaxation, 5 runs (26 atoms): from 9 s (30 k-points, 2 steps) to 19 s (24 k-points, 11 steps) on 16 vCPUs (AMD EPYC), summing to 75 s.", "The learned potential PET-OMat, screening of polarisation-switching paths (26 atoms, 2 paths): 17 s on 4 vCPUs (AMD EPYC).", "r²SCAN single point (26 atoms, 120 k-points): 19 s on 16 vCPUs (AMD EPYC).", "r²SCAN single point with band energies (26 atoms, 30 k-points, bands at 80 k-points): 14 s on 16 vCPUs (AMD EPYC).", "r²SCAN single point with band energies (26 atoms, 30 k-points, bands at 5 k-points): 25 s on 4 vCPUs (AMD EPYC).", "r²SCAN single point with Berry-phase polarisation, 10 runs (26 atoms, 75 k-points): 12 to 18 s each on 16 vCPUs (AMD EPYC), summing to 2.6 min.", "r²SCAN single point with Berry-phase polarisation (26 atoms, 75 k-points): 22 s on 4 vCPUs (AMD EPYC).", "Together these used 75 vCPU-minutes."]}}